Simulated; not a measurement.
{"formula": "Sr2MnHfO6", "space_group": "C2/m", "property": "magnetocrystalline anisotropy and orbital moments", "method": {"name": "r²SCAN with spin–orbit coupling, in the projected form, by second variation", "program": "dft", "known_error": "On insulators with first-row d³ or high-spin d⁵ ions in our tests, it missed the measured anisotropy by up to 0.35 meV per magnetic atom. On eight of those in the DFT code, second variation missed by up to 0.13 meV, which was half of that crystal's measured value, and gave the wrong sign for one with a tiny anisotropy. r²SCAN has no unique form for spins that can tilt. On 60 random magnets with small cells, in the DFT code but with older PAW data and coarser k-meshes, the spin–orbit part in its multicollinear form, which we trust less, differed from the projected form's by a median of 21%, and had the other sign for 6. In the projected form, second variation came within 10% of self-consistent runs for 56 of the 58 of those that had both."}, "notes": ["These values belong to the calculated collinear order, which may well not be the real one, and another order would have others.", "Spin–orbit coupling is added to the collinear state by second variation. In r²SCAN the spin moments within atomic spheres are Mn ±2.47 μB. This calculation leaves out the U, so its moments and gap differ from the ground state's. Without spin–orbit coupling, and on a rough k-mesh, the gap is about 2.5 eV.", "With so heavy an element, second variation can be a third off a self-consistent result.", "The anisotropy is for 0 K, and includes the dipolar energy. We haven't tested the orbital moments against measurements.", "The remaining notes are on the crystal's structure and ground state.", "In our tests on oxides, the gap in r²SCAN with a U missed measured ones by 0.5 eV on average, and was about as often too wide as too narrow.", "r²SCAN+U can choose the wrong magnetic order, or give one to a crystal that really has none."], "caution": "Some of these results are doubtful; see the notes after them.", "values": {"anisotropy_constant_MJ_per_m3": 0.001, "anisotropy_energy_meV_per_magnetic_atom": 0.0008, "hard_axis": "[0.08 0.74 1]", "direction_is_clear_of_the_known_error": false, "orbital_moments_μB": {"spins along [0.71 −0.52 1]": {"Mn": -0.021}, "spins along [0.56 1 −0.34]": {"Mn": -0.021}}}, "structure": {"cell": {"a": 9.652, "b": 5.572, "c": 5.593, "beta": 125.35}, "sites": [["Sr", "4i", 0.2505, 0, 0.7516], ["Mn", "2a", 0, 0, 0], ["Hf", "2d", 0, 0.5, 0.5], ["O", "4i", 0.2402, 0, 0.2764], ["O", "8j", 0.0186, 0.2406, 0.7786]], "relaxed_in": "r²SCAN+U (U = 1.7 eV on Mn)", "starting_structure": "a calculated one from the Alexandria database"}, "ground_state": {"method": "r²SCAN+U", "program": "dft", "energy_above_hull_meV_per_atom": 0, "magnetic_order": "antiferromagnetic"}, "notes_on_the_results": {"notes": ["In the calculated order, spins are opposed in 3/5 of the Mn–Mn pairs at 5.57 Å and in all at 5.59 Å. The real crystal's pattern can be another.", "The easiest direction comes out as [0.71 −0.52 1]. Spins along [0.56 1 −0.34] cost 0.0008 meV per magnetic atom more, and along [0.08 0.74 1], the hardest, 0.0339. The barrier between the first two is K = 0.0010 MJ/m³. K is less than semilocal functionals usually miss by in an insulator, so which direction is easier isn't settled. The order has less symmetry than the crystal, and this is for the domain whose spins are reversed by the shortest step along [1 −1 0] and kept by that along [110].", "In meV per magnetic atom, the energy along [0.56 1 −0.34] less that along [0.71 −0.52 1] is made of +0.0010 from spin–orbit coupling in second variation and −0.0003 from the dipolar fields between the atoms (without a sample's shape). Half the change in each element's spin–orbit energy is Sr +0.0001, Mn +0.0007, Hf +0.0002, O +0.0000. That splits what two elements cause together equally between them, and would add up to the first part if second order were exact.", "Orbital moments are means over a site's atoms, projected on orthogonalised (Löwdin) atomic orbitals, in second variation, and positive where parallel to the atom's spin.", "The dipolar part is summed over the spin density of the run without spin–orbit coupling. It leaves out each atom's field on itself, taking an atom to be all the points that lie nearest to it. With touching spheres as the atoms, it would be −0.0002 meV per magnetic atom, in place of −0.0003.", "In its projected form, r²SCAN sees the spin density only along the direction that is being tested, so a tilt of the spins away from that direction has no exchange field.", "The finest k-mesh has 256 points, with a smearing of 0.05 eV. The directions are compared by their free energies at that smearing. The PAW data and the cutoff, of 594 eV, are the defaults of the DFT code.", "The remaining notes are on the crystal's structure and ground state.", "In rougher runs, whose k-points may differ, another magnetic order lies only 0.4 meV per Mn above the one that is given, and has a gap in r²SCAN+U that is about 0.4 eV wider."]}, "run_times": {"this_property": ["r²SCAN single point (20 atoms, 32 k-points, spin-polarised): 32 s on 4 vCPUs (Intel Xeon).", "NumPy and SciPy, dipolar sum over the spin density: 15 s on 4 vCPUs (Intel Xeon).", "r²SCAN single point with force-theorem magnetic anisotropy, continued from the converged state, 2 runs (20 atoms, 32 k-points, spin-polarised): 91 s and 5.9 min (256-point k-mesh for the non-self-consistent bands) on 4 vCPUs (Intel Xeon).", "Together these used 33 vCPU-minutes."]}}